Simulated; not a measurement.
{"material": "amorphous TiO₂ on SiGe₃", "family": "amorphous insulators on silicon, germanium and other cubic channels", "design": {"channel": "SiGe3", "host": "Ti", "guest": null, "share": 0.3, "nitrogen": 0}, "what": "one periodic stack of amorphous TiO₂ and SiGe₃(001), with two interfaces", "formula": "Ti41Ge64O98Si24", "method": "A stack is periodic, with two abrupt interfaces on SiGe₃(001), and has no native oxide, interlayer, hydrogen or fixed charge. The insulator has just enough extra anions to take the electrons of the faces' cut bonds. The channel is an unstrained, ordered cell of eight atoms, and not a random alloy. The insulator was melted and quenched between the faces by the learned potential PET-MAD, with every mass set to 25 u, under restraints that keep the channel whole, its back bonds free of anions, the anions apart and the film unpolarised. Then r²SCAN relaxed it for up to about eight steps at one k-point, with the channel's inner planes held, and lined up the two sides by the potentials at their atoms. The insulator's edges are medians over 6 cells of the glass alone, which PET-MAD quenched and r²SCAN relaxed. They are from PBE0 with 1/ε∞ of exact exchange, in one snapshot of PET-MAD's zero-point and 300 K vibrations. The channel's edges are HSE06's at r²SCAN's lattice, with the valence edge raised as spin–orbit coupling raises r²SCAN's. The code is our DFT code, but for the channel's lattice and spin–orbit shift and the glass's ε∞, which are VASP's.", "check_against_measurements": {"summary": "This method failed its check, against internal photoemission from one group on 12 channels and photoemission from seven groups on silicon. Between channels, a change in the insulator's conduction edge over the channel's valence edge was 0.68 eV off (root mean square), where 0.5 was allowed and predicting no change gives 0.70. A change of insulator was 0.69 eV off for electrons, against 0.64, and 0.87 for holes, against 0.92. Without silica, both were about twice as far off as predicting no change. Against internal photoemission, the conduction edges of insulators other than silica lay 0.5 eV too low on silicon, on average, and 0.5 eV too high on germanium. Barriers for holes were 0.7 eV too high on average, and Al₂O₃'s and HfO₂'s on silicon 0.9 to 2.3 eV too high. Nine of the alloy channels weren't compared, SiGe among them. The channel's gap, which the barrier for electrons subtracts, is unchecked, as are the density, the permittivity and the bonds.", "properties": {}}, "caveats": ["The potential feels no long-range field, and it sets where the ions near the interface end up, and so the interface's dipole. Melting eight pairs again in r²SCAN moved their mean barriers by up to 0.7 eV, and the standard errors leave that out.", "A stack has a gap if r²SCAN gives it over 0.3 eV at its one k-point. The others are averaged in, and the mean is unsound if they are the majority.", "By our own rule, a cell is partly crystallised if its cations' strongest Bragg peak is over half a perfect crystal's. Glassy ones have 0.15 to 0.4 of it, and some lie between.", "The hybrid's gaps of these glasses can miss those of real films by about 2 eV either way. Silica's is 9.9 eV against a measured 8.9 (Afanas'ev and Stesmans, 2000)."], "this_stack": {"electron_barrier_ev": 0.939, "hole_barrier_ev": 2.904, "r2scan_gap_at_one_k_point_ev": 0.794}, "mean_of_all_stacks": {"electron_barrier_ev": 0.695, "hole_barrier_ev": 3.148, "percent_with_a_gap": 100.0}, "partly_crystallised": false, "strongest_bragg_peak_of_the_cations": 0.167, "mean_atom_of_the_channel_faces": {"bonds_to_insulator_anions": 2.0, "bonds_to_insulator_cations": 0.0, "bonds_along_the_face": 0.0, "share_with_under_four_bonds": 0.0}, "largest_force_left_ev_angstrom": 0.099, "quench_ps": 13.8, "structure_from_learned_potential": {"lattice_angstrom": [[11.229, 0.0, 0.0], [0.0, 11.229, 0.0], [0.0, 0.0, 31.303]], "sites_fractional": [["Ge", 0.9864, 0.9755, 0.4433], ["Ge", 0.2647, 0.2803, 0.4464], ["Ge", 0.9843, 0.4875, 0.4388], ["Ge", 0.2841, 0.7677, 0.4507], ["Ge", 0.4856, 0.9929, 0.4508], ["Ge", 0.7712, 0.27, 0.448], ["Ge", 0.4819, 0.4831, 0.4466], ["Ge", 0.7653, 0.7766, 0.4485], ["Ge", 0.3681, 0.1246, 0.4051], ["Ge", 0.3774, 0.626, 0.4021], ["Ge", 0.8746, 0.1238, 0.4029], ["Ge", 0.8636, 0.6297, 0.4011], ["Si", 0.1318, 0.3829, 0.3987], ["Si", 0.1343, 0.8688, 0.4039], ["Si", 0.628, 0.3769, 0.4039], ["Si", 0.6269, 0.8872, 0.4044], ["Si", 0.2482, 0.9986, 0.3599], ["Si", 0.2529, 0.5057, 0.3573], ["Si", 0.7493, 0.0022, 0.359], ["Si", 0.7453, 0.4991, 0.3586], ["Ge", 0.0035, 0.251, 0.3591], ["Ge", 0.0033, 0.7498, 0.3596], ["Ge", 0.501, 0.2491, 0.3609], ["Ge", 0.5065, 0.7551, 0.36], ["Ge", 0.1264, 0.1236, 0.3139], ["Ge", 0.3736, 0.3764, 0.3139], ["Ge", 0.1264, 0.6236, 0.3139], ["Ge", 0.3736, 0.8764, 0.3139], ["Ge", 0.6264, 0.1236, 0.3139], ["Ge", 0.8736, 0.3764, 0.3139], ["Ge", 0.6264, 0.6236, 0.3139], ["Ge", 0.8736, 0.8764, 0.3139], ["Ge", 0.0014, 0.9986, 0.268], ["Ge", 0.2486, 0.2514, 0.268], ["Ge", 0.0014, 0.4986, 0.268], ["Ge", 0.2486, 0.7514, 0.268], ["Ge", 0.5014, 0.9986, 0.268], ["Ge", 0.7486, 0.2514, 0.268], ["Ge", 0.5014, 0.4986, 0.268], ["Ge", 0.7486, 0.7514, 0.268], ["Ge", 0.3736, 0.1236, 0.2232], ["Ge", 0.3736, 0.6236, 0.2232], ["Ge", 0.8736, 0.1236, 0.2232], ["Ge", 0.8736, 0.6236, 0.2232], ["Si", 0.1264, 0.3764, 0.2232], ["Si", 0.1264, 0.8764, 0.2232], ["Si", 0.6264, 0.3764, 0.2232], ["Si", 0.6264, 0.8764, 0.2232], ["Si", 0.2486, 0.9986, 0.1794], ["Si", 0.2486, 0.4986, 0.1794], ["Si", 0.7486, 0.9986, 0.1794], ["Si", 0.7486, 0.4986, 0.1794], ["Ge", 0.0014, 0.2514, 0.1794], ["Ge", 0.0014, 0.7514, 0.1794], ["Ge", 0.5014, 0.2514, 0.1794], ["Ge", 0.5014, 0.7514, 0.1794], ["Ge", 0.1264, 0.1236, 0.1345], ["Ge", 0.3736, 0.3764, 0.1345], ["Ge", 0.1264, 0.6236, 0.1345], ["Ge", 0.3736, 0.8764, 0.1345], ["Ge", 0.6264, 0.1236, 0.1345], ["Ge", 0.8736, 0.3764, 0.1345], ["Ge", 0.6264, 0.6236, 0.1345], ["Ge", 0.8736, 0.8764, 0.1345], ["Ge", 0.9966, 0.0016, 0.0857], ["Ge", 0.2424, 0.2557, 0.0867], ["Ge", 0.0134, 0.4892, 0.0869], ["Ge", 0.2435, 0.7541, 0.0882], ["Ge", 0.5091, 0.9921, 0.0905], ["Ge", 0.7464, 0.2532, 0.0898], ["Ge", 0.4985, 0.5031, 0.0885], ["Ge", 0.7505, 0.7531, 0.0861], ["Ge", 0.3696, 0.1125, 0.0529], ["Ge", 0.3684, 0.6248, 0.0441], ["Ge", 0.8628, 0.1291, 0.0421], ["Ge", 0.8821, 0.6167, 0.0471], ["Si", 0.1368, 0.3772, 0.0321], ["Si", 0.1249, 0.8791, 0.041], ["Si", 0.625, 0.3795, 0.0463], ["Si", 0.632, 0.8852, 0.0398], ["Si", 0.2717, 0.9872, 0.003], ["Si", 0.2577, 0.5273, 0.9874], ["Si", 0.7131, 0.0444, 0.9952], ["Si", 0.7688, 0.4827, 0.0054], ["Ge", 0.9646, 0.2698, 0.993], ["Ge", 0.0302, 0.7155, 0.0014], ["Ge", 0.4979, 0.2351, 0.0108], ["Ge", 0.4702, 0.7805, 0.0043], ["O", 0.1687, 0.3092, 0.9206], ["O", 0.8615, 0.3908, 0.9836], ["O", 0.203, 0.9662, 0.8764], ["O", 0.2275, 0.0791, 0.9661], ["O", 0.455, 0.1266, 0.6557], ["O", 0.1485, 0.6777, 0.7995], ["O", 0.968, 0.9682, 0.9112], ["Ti", 0.321, 0.785, 0.5503], ["O", 0.1413, 0.0285, 0.7882], ["O", 0.1411, 0.2529, 0.7551], ["O", 0.6982, 0.5655, 0.9724], ["Ti", 0.2862, 0.2059, 0.9359], ["Ti", 0.1153, 0.2637, 0.5446], ["O", 0.0038, 0.3478, 0.8252], ["O", 0.7632, 0.2612, 0.6739], ["O", 0.7238, 0.2206, 0.4978], ["Ti", 0.9183, 0.7961, 0.6875], ["O", 0.9341, 0.566, 0.5754], ["O", 0.6904, 0.817, 0.9194], ["O", 0.6996, 0.8459, 0.6097], ["O", 0.059, 0.0321, 0.4881], ["Ti", 0.537, 0.5095, 0.6272], ["Ti", 0.3912, 0.9954, 0.6798], ["Ti", 0.916, 0.4752, 0.5288], ["O", 0.4905, 0.3702, 0.8674], ["O", 0.4709, 0.8098, 0.5766], ["O", 0.9512, 0.2037, 0.9413], ["Ti", 0.2403, 0.3719, 0.7299], ["O", 0.6807, 0.0561, 0.6714], ["Ti", 0.6404, 0.6647, 0.9313], ["O", 0.2472, 0.0361, 0.7145], ["O", 0.8833, 0.8708, 0.464], ["O", 0.3681, 0.1582, 0.8885], ["O", 0.8875, 0.3733, 0.46], ["O", 0.8951, 0.6373, 0.6655], ["O", 0.102, 0.124, 0.572], ["Ti", 0.9718, 0.5369, 0.6311], ["Ti", 0.0756, 0.1933, 0.8039], ["Ti", 0.0662, 0.0677, 0.7243], ["O", 0.2699, 0.7028, 0.5011], ["Ti", 0.1325, 0.3844, 0.8702], ["Ti", 0.6473, 0.1173, 0.5344], ["Ti", 0.8353, 0.9522, 0.5949], ["O", 0.593, 0.3737, 0.6539], ["O", 0.7151, 0.0104, 0.766], ["O", 0.7751, 0.0301, 0.9496], ["O", 0.9462, 0.1301, 0.7673], ["Ti", 0.0428, 0.9504, 0.8632], ["O", 0.7059, 0.7295, 0.4974], ["Ti", 0.5651, 0.7833, 0.6226], ["Ti", 0.8654, 0.1037, 0.9076], ["O", 0.4154, 0.6421, 0.7729], ["Ti", 0.3698, 0.2716, 0.8379], ["O", 0.8747, 0.6192, 0.8159], ["O", 0.5289, 0.0616, 0.4984], ["O", 0.1361, 0.5513, 0.6372], ["O", 0.3885, 0.4462, 0.7154], ["O", 0.9728, 0.1054, 0.8494], ["Ti", 0.6464, 0.6027, 0.5268], ["Ti", 0.6531, 0.8909, 0.8706], ["Ti", 0.4586, 0.5826, 0.7198], ["O", 0.1896, 0.248, 0.4933], ["O", 0.6111, 0.5137, 0.7274], ["O", 0.3531, 0.8712, 0.8184], ["O", 0.1984, 0.3582, 0.5793], ["O", 0.3518, 0.6477, 0.8609], ["Ti", 0.835, 0.0439, 0.8012], ["O", 0.9688, 0.328, 0.5416], ["Ti", 0.0865, 0.9859, 0.5432], ["O", 0.5231, 0.5514, 0.4949], ["O", 0.8197, 0.3936, 0.746], ["O", 0.5242, 0.8818, 0.6742], ["Ti", 0.2379, 0.7424, 0.6493], ["O", 0.2555, 0.7031, 0.5922], ["Ti", 0.9693, 0.6546, 0.8996], ["O", 0.9138, 0.8774, 0.6402], ["O", 0.7312, 0.2295, 0.8954], ["Ti", 0.6807, 0.3742, 0.713], ["Ti", 0.7293, 0.613, 0.8442], ["Ti", 0.3126, 0.7162, 0.8082], ["O", 0.5747, 0.5805, 0.8864], ["O", 0.365, 0.8893, 0.9848], ["O", 0.3601, 0.0877, 0.81], ["O", 0.5028, 0.7083, 0.956], ["O", 0.7536, 0.4893, 0.5205], ["O", 0.8031, 0.6234, 0.8955], ["Ti", 0.9839, 0.7372, 0.802], ["Ti", 0.6079, 0.1912, 0.646], ["O", 0.2223, 0.3316, 0.6747], ["O", 0.6004, 0.1318, 0.9876], ["O", 0.949, 0.3774, 0.6354], ["O", 0.5025, 0.9446, 0.879], ["O", 0.0285, 0.7691, 0.8645], ["O", 0.7207, 0.4418, 0.8324], ["Ti", 0.6516, 0.2915, 0.8541], ["O", 0.1026, 0.7537, 0.6805], ["O", 0.2866, 0.4281, 0.8555], ["O", 0.6131, 0.1823, 0.5895], ["O", 0.5896, 0.2532, 0.7344], ["O", 0.9961, 0.9357, 0.7163], ["O", 0.6675, 0.7598, 0.8337], ["O", 0.8614, 0.1094, 0.6089], ["O", 0.3019, 0.892, 0.6479], ["O", 0.7763, 0.232, 0.8126], ["O", 0.4661, 0.0201, 0.7387], ["Ti", 0.283, 0.9706, 0.7687], ["O", 0.3811, 0.3736, 0.4648], ["O", 0.5441, 0.1942, 0.8229], ["O", 0.1627, 0.5113, 0.7369], ["O", 0.3924, 0.8747, 0.4685], ["O", 0.1984, 0.238, 0.8402], ["O", 0.0177, 0.5458, 0.4896], ["O", 0.2312, 0.9155, 0.547], ["O", 0.3729, 0.2901, 0.7771], ["Ti", 0.6549, 0.9485, 0.7114], ["O", 0.9672, 0.7282, 0.9501], ["Ti", 0.8487, 0.3709, 0.801], ["O", 0.0164, 0.1588, 0.6802], ["Ti", 0.4085, 0.5214, 0.8884], ["Ti", 0.1568, 0.6784, 0.7329], ["O", 0.5257, 0.6389, 0.6619], ["O", 0.3983, 0.2765, 0.9686], ["O", 0.7593, 0.0103, 0.8572], ["Ti", 0.2382, 0.428, 0.6282], ["Ti", 0.4885, 0.1702, 0.7683], ["O", 0.2524, 0.8144, 0.7521], ["O", 0.7368, 0.998, 0.5456], ["O", 0.055, 0.5188, 0.8901], ["O", 0.3892, 0.4745, 0.6139], ["O", 0.9898, 0.7127, 0.745], ["O", 0.7614, 0.8332, 0.707], ["O", 0.3322, 0.5116, 0.9425], ["O", 0.1493, 0.6211, 0.9821], ["Ti", 0.9036, 0.2237, 0.6475], ["O", 0.9583, 0.9066, 0.5603], ["Ti", 0.3575, 0.9967, 0.8602], ["O", 0.6079, 0.6048, 0.5854], ["O", 0.9348, 0.898, 0.8088], ["O", 0.3076, 0.6627, 0.6931]]}, "structure_after_r2scan": {"lattice_angstrom": [[11.229, 0.0, 0.0], [0.0, 11.229, 0.0], [0.0, 0.0, 31.303]], "sites_fractional": [["Ge", 0.9844, 0.9758, 0.4428], ["Ge", 0.2659, 0.2794, 0.4464], ["Ge", 0.9839, 0.4864, 0.4389], ["Ge", 0.2822, 0.7674, 0.4497], ["Ge", 0.4852, 0.9895, 0.4494], ["Ge", 0.7714, 0.2708, 0.4478], ["Ge", 0.4822, 0.4809, 0.4456], ["Ge", 0.7665, 0.7765, 0.4481], ["Ge", 0.3676, 0.1237, 0.4053], ["Ge", 0.3758, 0.6245, 0.4022], ["Ge", 0.8724, 0.1236, 0.4032], ["Ge", 0.8639, 0.6282, 0.4015], ["Si", 0.1319, 0.3821, 0.3997], ["Si", 0.1332, 0.8709, 0.4041], ["Si", 0.629, 0.3765, 0.404], ["Si", 0.628, 0.8856, 0.4043], ["Si", 0.2482, 0.9986, 0.3593], ["Si", 0.2517, 0.5042, 0.357], ["Si", 0.7492, 0.0017, 0.3583], ["Si", 0.7456, 0.499, 0.3582], ["Ge", 0.0029, 0.2506, 0.3591], ["Ge", 0.0031, 0.7499, 0.3594], ["Ge", 0.5007, 0.2492, 0.3605], ["Ge", 0.5059, 0.7541, 0.3598], ["Ge", 0.1264, 0.1236, 0.3139], ["Ge", 0.3736, 0.3764, 0.3139], ["Ge", 0.1264, 0.6236, 0.3139], ["Ge", 0.3736, 0.8764, 0.3139], ["Ge", 0.6264, 0.1236, 0.3139], ["Ge", 0.8736, 0.3764, 0.3139], ["Ge", 0.6264, 0.6236, 0.3139], ["Ge", 0.8736, 0.8764, 0.3139], ["Ge", 0.0014, 0.9986, 0.268], ["Ge", 0.2486, 0.2514, 0.268], ["Ge", 0.0014, 0.4986, 0.268], ["Ge", 0.2486, 0.7514, 0.268], ["Ge", 0.5014, 0.9986, 0.268], ["Ge", 0.7486, 0.2514, 0.268], ["Ge", 0.5014, 0.4986, 0.268], ["Ge", 0.7486, 0.7514, 0.268], ["Ge", 0.3736, 0.1236, 0.2232], ["Ge", 0.3736, 0.6236, 0.2232], ["Ge", 0.8736, 0.1236, 0.2232], ["Ge", 0.8736, 0.6236, 0.2232], ["Si", 0.1264, 0.3764, 0.2232], ["Si", 0.1264, 0.8764, 0.2232], ["Si", 0.6264, 0.3764, 0.2232], ["Si", 0.6264, 0.8764, 0.2232], ["Si", 0.2486, 0.9986, 0.1794], ["Si", 0.2486, 0.4986, 0.1794], ["Si", 0.7486, 0.9986, 0.1794], ["Si", 0.7486, 0.4986, 0.1794], ["Ge", 0.0014, 0.2514, 0.1794], ["Ge", 0.0014, 0.7514, 0.1794], ["Ge", 0.5014, 0.2514, 0.1794], ["Ge", 0.5014, 0.7514, 0.1794], ["Ge", 0.1264, 0.1236, 0.1345], ["Ge", 0.3736, 0.3764, 0.1345], ["Ge", 0.1264, 0.6236, 0.1345], ["Ge", 0.3736, 0.8764, 0.1345], ["Ge", 0.6264, 0.1236, 0.1345], ["Ge", 0.8736, 0.3764, 0.1345], ["Ge", 0.6264, 0.6236, 0.1345], ["Ge", 0.8736, 0.8764, 0.1345], ["Ge", 0.9973, 0.0001, 0.0864], ["Ge", 0.2421, 0.2551, 0.0875], ["Ge", 0.0125, 0.4895, 0.0872], ["Ge", 0.2448, 0.7512, 0.0884], ["Ge", 0.5088, 0.9919, 0.0911], ["Ge", 0.7471, 0.2519, 0.09], ["Ge", 0.4997, 0.5016, 0.0891], ["Ge", 0.7511, 0.7521, 0.087], ["Ge", 0.3696, 0.113, 0.0533], ["Ge", 0.3693, 0.621, 0.0441], ["Ge", 0.8633, 0.1259, 0.0425], ["Ge", 0.8805, 0.6162, 0.047], ["Si", 0.135, 0.3751, 0.0323], ["Si", 0.1246, 0.877, 0.0414], ["Si", 0.6248, 0.3781, 0.0463], ["Si", 0.6313, 0.8823, 0.0404], ["Si", 0.2732, 0.9849, 0.0045], ["Si", 0.2531, 0.5256, 0.9889], ["Si", 0.7118, 0.0412, 0.9975], ["Si", 0.7687, 0.4808, 0.0056], ["Ge", 0.9621, 0.2676, 0.9939], ["Ge", 0.0284, 0.7149, 0.0016], ["Ge", 0.499, 0.2334, 0.0113], ["Ge", 0.4704, 0.7776, 0.0055], ["O", 0.1635, 0.3061, 0.9232], ["O", 0.8615, 0.3896, 0.9835], ["O", 0.1948, 0.9623, 0.8767], ["O", 0.2289, 0.0749, 0.9666], ["O", 0.4468, 0.1258, 0.6556], ["O", 0.1437, 0.6763, 0.7995], ["O", 0.9604, 0.9612, 0.9121], ["Ti", 0.3081, 0.7825, 0.5502], ["O", 0.1343, 0.0252, 0.7876], ["O", 0.1318, 0.2513, 0.7566], ["O", 0.6984, 0.5624, 0.972], ["Ti", 0.2845, 0.2038, 0.9373], ["Ti", 0.1172, 0.2635, 0.5449], ["O", 0.9928, 0.339, 0.8269], ["O", 0.7542, 0.2578, 0.6736], ["O", 0.7211, 0.2224, 0.498], ["Ti", 0.9114, 0.7915, 0.6866], ["O", 0.9352, 0.5693, 0.5761], ["O", 0.6839, 0.8133, 0.9199], ["O", 0.6894, 0.8478, 0.6081], ["O", 0.0527, 0.0366, 0.4883], ["Ti", 0.5343, 0.5094, 0.6266], ["Ti", 0.3823, 0.9949, 0.6795], ["Ti", 0.9178, 0.4785, 0.5293], ["O", 0.4826, 0.3651, 0.869], ["O", 0.4564, 0.8002, 0.579], ["O", 0.9456, 0.1989, 0.942], ["Ti", 0.235, 0.3681, 0.7313], ["O", 0.6729, 0.0541, 0.672], ["Ti", 0.6343, 0.6595, 0.9315], ["O", 0.2369, 0.0361, 0.7145], ["O", 0.8862, 0.8676, 0.4643], ["O", 0.3614, 0.1547, 0.8887], ["O", 0.8907, 0.37, 0.4604], ["O", 0.8891, 0.6314, 0.6667], ["O", 0.098, 0.1241, 0.5721], ["Ti", 0.9672, 0.5334, 0.6316], ["Ti", 0.0671, 0.1885, 0.8048], ["Ti", 0.0567, 0.0646, 0.7249], ["O", 0.2654, 0.7024, 0.5005], ["Ti", 0.1244, 0.3768, 0.8726], ["Ti", 0.6449, 0.1159, 0.5328], ["Ti", 0.8301, 0.9497, 0.5931], ["O", 0.5849, 0.3698, 0.6527], ["O", 0.7068, 0.0027, 0.7663], ["O", 0.7717, 0.0236, 0.9514], ["O", 0.9376, 0.1265, 0.7684], ["Ti", 0.0348, 0.9446, 0.864], ["O", 0.7063, 0.7297, 0.4975], ["Ti", 0.5575, 0.7818, 0.6231], ["Ti", 0.859, 0.0981, 0.9092], ["O", 0.4074, 0.639, 0.7722], ["Ti", 0.3602, 0.2678, 0.8391], ["O", 0.8646, 0.6207, 0.8142], ["O", 0.5278, 0.0581, 0.4976], ["O", 0.1309, 0.5433, 0.6393], ["O", 0.3823, 0.4433, 0.715], ["O", 0.9653, 0.0989, 0.8505], ["Ti", 0.6463, 0.6026, 0.526], ["Ti", 0.6438, 0.8851, 0.8713], ["Ti", 0.4513, 0.5802, 0.7191], ["O", 0.1952, 0.247, 0.4948], ["O", 0.6041, 0.5108, 0.7265], ["O", 0.3449, 0.8678, 0.8183], ["O", 0.2008, 0.3525, 0.582], ["O", 0.3464, 0.6412, 0.8607], ["Ti", 0.8244, 0.039, 0.802], ["O", 0.9723, 0.3316, 0.5424], ["Ti", 0.0837, 0.9878, 0.5423], ["O", 0.5246, 0.5499, 0.4941], ["O", 0.8083, 0.3844, 0.747], ["O", 0.5151, 0.8807, 0.6745], ["Ti", 0.2299, 0.7425, 0.6483], ["O", 0.2284, 0.7067, 0.5908], ["Ti", 0.9628, 0.6501, 0.8998], ["O", 0.9035, 0.8704, 0.6392], ["O", 0.7224, 0.2214, 0.8965], ["Ti", 0.6722, 0.37, 0.7128], ["Ti", 0.7236, 0.6079, 0.8433], ["Ti", 0.3064, 0.7121, 0.8087], ["O", 0.5673, 0.573, 0.8875], ["O", 0.3667, 0.8876, 0.9861], ["O", 0.3513, 0.0851, 0.8105], ["O", 0.4983, 0.7033, 0.9568], ["O", 0.7553, 0.4904, 0.5203], ["O", 0.7974, 0.6197, 0.8944], ["Ti", 0.9776, 0.7358, 0.8014], ["Ti", 0.6001, 0.1886, 0.6449], ["O", 0.2175, 0.3248, 0.6765], ["O", 0.6005, 0.1293, 0.9886], ["O", 0.9383, 0.3752, 0.6346], ["O", 0.493, 0.9399, 0.8798], ["O", 0.022, 0.7637, 0.8643], ["O", 0.7178, 0.4324, 0.834], ["Ti", 0.6418, 0.286, 0.8558], ["O", 0.0962, 0.7515, 0.6797], ["O", 0.2784, 0.4217, 0.8574], ["O", 0.6077, 0.1769, 0.5888], ["O", 0.5786, 0.2505, 0.7344], ["O", 0.9862, 0.9333, 0.7156], ["O", 0.6561, 0.7533, 0.835], ["O", 0.8556, 0.105, 0.6095], ["O", 0.2924, 0.8932, 0.6473], ["O", 0.7641, 0.22, 0.8139], ["O", 0.4525, 0.0183, 0.7392], ["Ti", 0.2765, 0.9683, 0.768], ["O", 0.3852, 0.3692, 0.4647], ["O", 0.5342, 0.1932, 0.8228], ["O", 0.1604, 0.5092, 0.7377], ["O", 0.3942, 0.87, 0.4674], ["O", 0.189, 0.2331, 0.8419], ["O", 0.0162, 0.5476, 0.4898], ["O", 0.2308, 0.9197, 0.5449], ["O", 0.3626, 0.289, 0.7779], ["Ti", 0.6481, 0.9438, 0.7109], ["O", 0.9619, 0.7225, 0.9502], ["Ti", 0.8389, 0.3563, 0.8017], ["O", 0.0068, 0.1617, 0.6821], ["Ti", 0.4021, 0.5159, 0.8896], ["Ti", 0.1537, 0.6765, 0.7325], ["O", 0.525, 0.6378, 0.6619], ["O", 0.3999, 0.2731, 0.9681], ["O", 0.7519, 0.0022, 0.8578], ["Ti", 0.2363, 0.4242, 0.6306], ["Ti", 0.4777, 0.1684, 0.7685], ["O", 0.2462, 0.8122, 0.7511], ["O", 0.7377, 0.9973, 0.5434], ["O", 0.0473, 0.5133, 0.8908], ["O", 0.383, 0.4834, 0.6155], ["O", 0.9873, 0.7112, 0.7446], ["O", 0.7534, 0.828, 0.7059], ["O", 0.327, 0.5076, 0.9439], ["O", 0.1476, 0.6221, 0.9823], ["Ti", 0.8954, 0.2209, 0.6476], ["O", 0.9579, 0.9057, 0.5605], ["Ti", 0.349, 0.9927, 0.8604], ["O", 0.6054, 0.6023, 0.5849], ["O", 0.9274, 0.8942, 0.8089], ["O", 0.3027, 0.6609, 0.6918]]}, "definitions": "The barrier for holes is the channel's valence edge less the insulator's, and that for electrons is the insulator's conduction edge less the channel's. By our own rule, the glass's valence edge passes over one filled level for every 20 anions, which in oxides usually puts it 0.2 to 0.7 eV under the highest, and with nitrogen can put it further. Its conduction edge passes over up to as many empty levels that are spread over fewer than ten atoms.", "run_times": ["r²SCAN and HSE06 on the channel's crystal in our DFT code (8 atoms): 227 s on 16 vCPUs (AMD EPYC).", "melt, quench and vibrations of the glass with PET-MAD, 6 runs (105 atoms): 1,273 to 3,228 s each on 4 vCPUs (AMD EPYC, Intel Xeon).", "r²SCAN relaxation of the glass in our DFT code, 6 runs (105 atoms): 143 to 1,404 s each on 16 vCPUs (AMD EPYC, Intel Xeon).", "levels of the glass in our DFT code, once with HSE06 and twice with dielectric-dependent PBE0, 6 runs (105 atoms): 282 to 732 s each on 16 vCPUs (AMD EPYC).", "melt and quench of the insulator on the channel with PET-MAD, 10 runs (227 atoms): 776 to 1,218 s each on 16 vCPUs (AMD EPYC, Intel Xeon).", "r²SCAN relaxation of the stack in our DFT code, 10 runs (227 atoms): 209 to 519 s each on 16 vCPUs (AMD EPYC, Intel Xeon)."]}